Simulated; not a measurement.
{"formula": "GeS", "space_group": "Pnma", "property": "relaxed structure and ground state", "method": {"name": "BEEF-vdW", "program": "VASP 6.6.1", "in_general": "The crystal is relaxed with density functional theory in VASP, a plane-wave PAW code, using BEEF-vdW, a nonlocal van der Waals functional that was trained on molecules, solids and surfaces, with spin. DFT starts from a learned potential's guess (PET-MAD or PET-OMat) where that lies near the starting structure, and from the starting structure too where the guess goes far. A few collinear magnetic orders are tried wherever a moment survives, and the relaxation keeps the starting symmetry unless such an order lowers it. All this is at 0 K, for perfectly ordered crystals, without zero-point energy, spin–orbit coupling or a Hubbard U. VASP gives the energies, forces and stresses, and our own optimiser moves the atoms and the cell, with the stress corrected for the finite cutoff."}, "structure": {"cell": {"a": 11.127, "b": 3.666, "c": 4.607}, "sites": [["Ge", "4c", 0.1301, 0.25, 0.1485], ["S", "4c", 0.3438, 0.25, 1.0006]], "relaxed_in": "BEEF-vdW", "starting_structure": "a measured one from the Crystallography Open Database", "before_relaxation": {"space_group": "Pnma", "cell": {"a": 10.47, "b": 3.641, "c": 4.297}, "sites": [["Ge", "4c", 0.122, 0.25, 0.127], ["S", "4c", 0.3491, 0.25, 0.9989]]}}, "values": {"volume_Å3_per_atom": 23.49, "density_g_per_cm3": 3.7, "formation_energy_eV_per_atom": -0.305, "band_gap_eV": 1.45, "least_direct_gap_eV": 1.47, "magnetic_order": "none"}, "measured": ["Measured at an unlisted temperature: a = 10.470 Å, b = 3.641 Å and c = 4.297 Å (Bissert and Hesse, Acta Crystallographica B 34, 1322, 1978; COD 2107064). The relaxed volume is 14.7% larger. In the measured cell, the relaxed fractional coordinates put every atom within 0.13 Å of its measured place."], "notes_on_the_results": {"notes": ["Relaxed GeS: space group Pnma, 8 atoms in the primitive cell, 23.49 Å³ per atom, 3.70 g/cm³", "Neighbours: Ge has 3 S (2 at 2.46 and 1 at 2.47 Å) [GeS₃ trigonal pyramid]. S has 3 Ge (2 at 2.46 and 1 at 2.47 Å). The shortest Ge–Ge distance is 3.67 Å.", "The strongest bonds, judged by their lengths, form layers, and the shortest contact between those is Ge–S at 3.57 Å.", "Formation energy: −0.305 eV per atom, from Ge (space group Fd-3m) and orthorhombic S₈ (space group Fddd).", "Magnetism: no moments survive from a start with parallel spins.", "Band gap (BEEF-vdW): 1.45 eV, indirect, from Γ to a point near k = (0, 0.47, 0.14). The least direct gap is 1.47 eV, at Γ. Here k is in the reciprocal axes of the conventional cell."]}, "run_times": {"this_calculation": ["VASP, BEEF-vdW single point (8 atoms, 24 k-points, spin-polarised, light settings): 27 s on 16 vCPUs (AMD EPYC).", "The learned potential PET-OMat, finite-difference Hessian to precondition DFT's relaxation, 2 runs (8 atoms): 7 to 10 s each on 4 vCPUs (AMD EPYC).", "VASP, BEEF-vdW relaxation, 2 runs (8 atoms): 1.8 min (24 k-points, 6 steps) and 2.4 min (100 k-points, 4 steps) on 16 vCPUs.", "VASP, BEEF-vdW single point with band energies (8 atoms, 60 k-points, bands at 143 k-points): 2.2 min on 16 vCPUs (AMD EPYC).", "Together these used 1.8 vCPU-hours."]}}